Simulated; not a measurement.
{"formula": "Sr2CoNbO6", "space_group": "Fm-3m", "property": "band gap", "method": {"name": "HSE06, without phonons or spin–orbit coupling, but for the values that name the coupling", "program": "dft", "known_error": "In our tests on eight compounds of Cr, Fe, Co or Ni without moments, HSE06's gap was always wider than the measured one, by 0.5 to 2.3 eV, about as much as it lay above plain r²SCAN's."}, "notes": ["If this gap lies between the filled and the empty d levels of Co, HSE06 may overstate it, since in pyrite it sets such levels over 1 eV farther apart than GW does (Zhang and Jiang, 2021, Front. Chem. 9, 747972)."], "values": {"band_gap_eV": 3.79, "gap_type": "direct", "valence_top_at": "X", "conduction_bottom_at": "X", "least_direct_gap_eV": 3.79, "band_gap_with_spin_orbit_eV": 3.76}, "structure": {"cell": {"a": 7.771}, "sites": [["Sr", "8c", 0.25, 0.25, 0.25], ["Co", "4a", 0, 0, 0], ["Nb", "4b", 0.5, 0.5, 0.5], ["O", "24e", 0.2462, 0, 0]], "relaxed_in": "r²SCAN+U (U = 2.3 eV on Co)", "starting_structure": "a calculated one from the Materials Project"}, "ground_state": {"method": "r²SCAN+U", "program": "dft", "energy_above_hull_meV_per_atom": 0, "band_gap_eV": 2.46, "magnetic_order": "none"}, "notes_on_the_results": {"notes": ["The conduction bands are as low at Γ, to within 0.01 eV.", "The gap with spin–orbit coupling is HSE06's, less the 0.03 eV that the coupling takes from the gap in r²SCAN on this structure.", "The remaining notes are on the crystal's structure and ground state.", "The crystal's relaxation began in space group I4/mmm with 10 atoms in the primitive cell, and ended within 0.03 Å of the higher symmetry of space group Fm-3m."]}, "run_times": {"this_property": ["HSE06 single point with band energies (10 atoms, 75 k-points, bands at 4 k-points): 16 s on 16 vCPUs (Intel Xeon).", "r²SCAN single point, 2 runs (10 atoms): 6 s (75 k-points) and 10 s (7×7×7 k-mesh) on 4 vCPUs (AMD EPYC).", "r²SCAN single point with band energies, 2 runs (10 atoms, 75 k-points): 5 s (bands at 14 k-points) and 14 s (bands at 64 k-points) on 4 vCPUs (AMD EPYC).", "r²SCAN+SOC single point with band energies (10 atoms, 75 k-points, with a search for the band edges over many further k-points): 12 s on 16 vCPUs (AMD EPYC).", "Together these used 9.8 vCPU-minutes.", "Of these, the runs added for a hybrid functional (methods run: HSE06) used 4.3 vCPU-minutes.", "Of these, the runs added for a study of the band edges with spin–orbit coupling (methods run: r²SCAN, r²SCAN+SOC) used 5.5 vCPU-minutes.", "A calculation may also rest on runs that weren't added for it."]}}